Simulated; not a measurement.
{"property": "capture of carriers at a defect's level", "host": "monoclinic HfO₂", "formula": "HfO2", "space_group": "P2_1/c", "defect": "Te on a site of O", "symbol": "Te_O", "level": "(+5/+4)", "lies_on": "site 1 of O's 2 kinds (4 Hf at a mean 2.20 Å in the crystal)", "method": "Every value is calculated by DFT, and not measured, in our plane-wave PAW DFT code. Each is under its method's name: the screened hybrid HSE06; DD-r²SCAN, which is r²SCAN with a share of 1/ε∞ = 0.22 of unscreened exact exchange; the middle-range hybrid HISS; or plain r²SCAN, whose gap is too narrow. The cell has 144 sites, on r²SCAN's lattice, with one mean-value k-point and smooth cutoffs centred on 510 eV (HSE06 and HISS) and 540 eV (DD-r²SCAN and r²SCAN). Each charge's start came from a search of many sites, shapes and spins in r²SCAN and HSE06. HSE06 relaxed those starts. To find two states that a downhill path joins, one charge's structure is then given the other charge and relaxed. Each method relaxed both states at those spins, and followed each along the line through the minima, with closed shells kept unpolarised. Lower electronic states were searched for at both minima's structures, and not at the other points. The points take a looser SCF tolerance than the default, which moved a test's energy by under 0.2 meV. Where the carrier leaves its orbital on the defect, the difference of the two curves is extended as a straight line. Levels have Kumagai and Oba's correction (Phys. Rev. B 89, 195205), and count from that method's own band edges. The ions beyond the cell are added, as a second vibration that a point charge displaces, to the relaxation energies, Huang–Rhys factors, light, barriers and cross-sections. Cross-sections follow Alkauskas, Yan and Van de Walle (Phys. Rev. B 90, 075202), on each method's anharmonic curves. All take HSE06's electron–phonon coupling with the bands within 26 meV of the edge, uncorrected for the cell's charge, and a point charge's Sommerfeld factor at HSE06's harmonic mean mass. That analysis is by our own code. There is no spin–orbit coupling, dispersion term, vibrational entropy or narrowing of the gap by vibrations.", "lab_check": {"result": "This kind missed most of the marks that were set before it was compared with measurements. Only its levels passed. The figures are HSE06's, mostly for Si, Ge and GaN, and no gate oxide or silicon nitride was checked.", "levels": "Passed in HSE06 and DD-r²SCAN, and missed in the other two. 55 of 57 were found, and missed by 0.13 eV on average (10% of the gap), and by up to 0.67. DD-r²SCAN's missed by 0.13, HISS's by 0.18 and r²SCAN's by 0.28. Differences within a host missed by 0.14 eV, which is 90% of their mean size, though those over 0.2 eV had the right sign in 93% of pairs. The only three in oxides (Ga₂O₃ and ZnO) were all about 0.4 eV too shallow (34 to 71% of their depth). HSE06's gaps of GaN and AlN are 8% too narrow, and the other hybrids' 5 to 16% too wide. Oxides' gaps may be further off.", "relaxation_energies": "Missed. 20 were too large by 0.17 eV on average (53% of the measured mean), as an offset and not a factor, and the other hybrids' were larger still. In GaN about 0.07 eV of that comes from how the measured ones are defined. Changes within a host were good to 28%, and those over 0.1 eV had the right sign in 96% of pairs. Ten phonon energies were 37% too low, largely as they leave out the ions beyond the cell.", "light": "Missed. All 16 energies were too low, by 0.45 eV on average (17%; DD-r²SCAN's missed by 12% and HISS's by 11%) and by up to 1.3 in ZnO, though changes over 0.2 eV within a host all had the right sign. Ten widths in GaN were within 11% on average, but their order was unreliable.", "cross_sections": "Missed badly. 30 of 44 got a value. The 16 that release under three times their relaxation energy were off by a median factor of 10, and by up to 10⁵. The other 14 were off by a median factor of about 6,000, and by up to 10¹⁰ or more, nearly all too low, as were all 7 at attractive centres.", "barriers": "Missed. The cross-sections' own had a value for only 11, which missed by 0.02 eV on average, or as much as their size. Of the 16 classical barriers on the curves, 8 were under 0.1 eV, and the rest were 0.12 to 2.3 eV. So a high barrier or a small cross-section here doesn't show that the real capture is slow."}, "known_error": "A random sample, of 69 levels of 25 defects, was repeated in HSE06 in a cell about twice as large, at one k-point. In gaps over 2 eV the levels moved by 0.3% of the gap on average, the relaxation energies by 1.5% of their mean and the barriers by 5% of theirs. In narrower gaps those were 1.3%, 7% and 27%, the last mostly in a few cases. Cross-sections typically moved under twofold, but at worst by over 10⁵ (in Ge). By the later, fuller set of those repeats, about one in nine distances between the minima, and one in seven Huang–Rhys factors, moved by 10% or more. Searching 26 crossings in all coordinates changed their barriers by about 20% of their mean, and lowered 5 by over 0.1 eV. In a small cell, VASP's HSE06 repeated 172 sums of the two relaxation energies to 0.3% of their mean in the wider gaps, and to 0.5% in the narrower. In one more it ended in another electronic state, and was 55% higher. A barrier that rests on an extended curve is rough. Searching 47 defects again, with three times the random moves, found a state that was over 0.1 eV lower at 5 of their 154 stable charges (3%), all in oxides.", "definitions": "Q is the mass-weighted distance along the straight line from the higher charge's minimum (x = 0) to the lower's (x = 1). A charge's relaxation energy is its energy at the other's structure above its own minimum. Its phonon energy is from the cell's curvature along Q about that minimum, and its Huang–Rhys factor counts the phonons in its relaxation. A barrier on the curves is the least classical energy at which the two states meet, with the carrier at its band's edge. Tunnelling or a crossing off the line can make a real activation energy far lower, and a repulsive centre's field adds to it. Marcus's is (released − λ)²/4λ, for the mean relaxation energy λ, where the two are within twofold. A capture is inverted if it releases more than the final charge's relaxation energy. Light's energies are vertical ones, between the level and that band's edge. They're given where they lie in the gap and both charges keep the carrier on the defect, and don't show that it glows. A width is at half height, for a Gaussian. It takes one vibration along the line for all those in the cell, and so is narrower than they would give wherever soft and stiff ones both take part. A cross-section is for direct capture by many phonons alone, into one final structure, and is the coefficient over √(3kT/m), with the density-of-states mass. It leaves out capture through excited or hydrogen-like states, other vibrations, Auger capture and light, so a real one can be far larger. The carrier is taken to be in its band, though many oxides trap holes by themselves. A host's atom between the sites, with an empty site beside it, has sometimes just swung aside by about 1 Å, with its bonds whole. A small v is a vacancy.", "notes_with_values_in_HSE06_unless_they_name_another_method": ["In this host HSE06 traps a hole with no defect, about 0.11 eV from its band's edge. So a defect binds one only by as much as its level is deeper than that.", "Some of these results are doubtful; see the notes after them."], "band_gap_eV": {"HSE06": 5.72, "DD-r²SCAN": 6.58, "HISS": 6.58, "r²SCAN": 4.59}, "level_above_valence_band_eV": {"HSE06": 1.15, "DD-r²SCAN": 1.57, "HISS": 1.58, "r²SCAN": 0.54}, "distance_between_the_minima_u½Å": {"HSE06": 3.37, "DD-r²SCAN": 3.28, "HISS": 3.45, "r²SCAN": 2.87}, "longest_move_of_an_atom_Å": {"HSE06": 0.27, "DD-r²SCAN": 0.25, "HISS": 0.28, "r²SCAN": 0.2}, "part_of_each_relaxation_energy_from_ions_beyond_the_cell_eV": 0.28, "states": [{"charge": 5, "net_spin_μB": 1, "structure_in_HSE06": "One Hf lies between the sites, with 6 O at 1.99 to 2.25 Å and 1 Te at 2.95 Å. One Hf lies between the sites, with 6 O at 1.96 to 2.29 Å. One Te lies between the sites, with 3 O at 1.86 to 2.05 Å and 3 Hf at 2.95 to 3.19 Å. A 7-fold site of Hf is empty, 4.89 Å from the Hf, 1.44 Å from the Hf and 2.01 Å from the Te. A 4-fold site of O is empty, 3.37 Å from the Hf, 3.47 Å from the Hf and 1.15 Å from the Te. A 7-fold site of Hf is empty, 1.53 Å from the Hf, 4.82 Å from the Hf and 1.51 Å from the Te.", "relaxation_energy_eV": {"HSE06": 0.88, "DD-r²SCAN": 0.92, "HISS": 0.97, "r²SCAN": 0.78}, "phonon_energy_meV": {"HSE06": 22, "DD-r²SCAN": 24, "HISS": 24, "r²SCAN": 24}, "Huang_Rhys_factor": {"HSE06": 30.0, "DD-r²SCAN": 30.0, "HISS": 32.0, "r²SCAN": 25.0}}, {"charge": 4, "net_spin_μB": 0, "structure_in_HSE06": "One Hf lies between the sites, with 6 O at 1.99 to 2.26 Å and 1 Te at 2.85 Å. One Hf lies between the sites, with 6 O at 1.96 to 2.28 Å. One Te lies between the sites, with 3 O at 1.90 to 2.27 Å and 4 Hf at 2.85 to 3.19 Å. A 7-fold site of Hf is empty, 4.80 Å from the Hf, 1.41 Å from the Hf and 2.01 Å from the Te. A 4-fold site of O is empty, 3.28 Å from the Hf, 3.44 Å from the Hf and 1.17 Å from the Te. A 7-fold site of Hf is empty, 1.44 Å from the Hf, 4.79 Å from the Hf and 1.50 Å from the Te.", "relaxation_energy_eV": {"HSE06": 0.94, "DD-r²SCAN": 0.97, "HISS": 1.03, "r²SCAN": 0.86}, "phonon_energy_meV": {"HSE06": 23, "DD-r²SCAN": 24, "HISS": 24, "r²SCAN": 25}, "Huang_Rhys_factor": {"HSE06": 32.0, "DD-r²SCAN": 32.0, "HISS": 34.0, "r²SCAN": 27.0}}], "electron_capture": {"reaction": "Te_O(+5) + e⁻ → Te_O(+4)", "centre": "attractive", "energy_released_eV": {"HSE06": 4.57, "DD-r²SCAN": 5.01, "HISS": 4.99, "r²SCAN": 4.05}, "barrier_on_the_curves_eV": {"HSE06": "over 2.5", "DD-r²SCAN": "over 2.5", "HISS": "over 2.5", "r²SCAN": "over 2.5"}, "Marcus's_barrier_eV": {"HSE06": "over 2.5", "DD-r²SCAN": "over 2.5", "HISS": "over 2.5", "r²SCAN": "over 2.5"}, "emitted_light_eV": {"HSE06": 3.63, "DD-r²SCAN": 4.04, "HISS": 3.97, "r²SCAN": 3.19}, "its_width_at_0_K_eV": {"HSE06": 0.46, "DD-r²SCAN": 0.47, "HISS": 0.47, "r²SCAN": 0.46}, "absorbed_light_that_frees_the_carrier_eV": {"HSE06": 5.45, "DD-r²SCAN": 5.93, "HISS": 5.97}, "doubts_on_the_cross_section": "In HSE06 the capture releases over three times its relaxation energy, where one vibration gives far too little, and other routes usually take over. An attractive centre often captures much faster through its hydrogen-like states.", "direct_multiphonon_cross_section_at_300_K_cm²": {"HSE06": "under 1e-24", "DD-r²SCAN": "under 1e-24", "HISS": "under 1e-24", "r²SCAN": "under 1e-24"}, "in_HSE06": {"coupling_eV_per_u½Å": 0.0043, "coupling_taken_at": "Te_O(+4)", "Sommerfeld_factor_at_300_K": 52.0}}, "hole_capture": {"reaction": "Te_O(+4) + h⁺ → Te_O(+5)", "centre": "repulsive", "energy_released_eV": {"HSE06": 1.15, "DD-r²SCAN": 1.57, "HISS": 1.58, "r²SCAN": 0.54}, "barrier_on_the_curves_eV": {"HSE06": 0.02, "r²SCAN": 0.02}, "Marcus's_barrier_eV": {"HSE06": 0.02, "DD-r²SCAN": 0.1, "HISS": 0.08, "r²SCAN": 0.02}, "emitted_light_eV": {"HSE06": 0.27, "DD-r²SCAN": 0.65, "HISS": 0.61}, "its_width_at_0_K_eV": {"DD-r²SCAN": 0.45, "HISS": 0.45}, "absorbed_light_that_frees_the_carrier_eV": {"HSE06": 2.09, "DD-r²SCAN": 2.54, "HISS": 2.61, "r²SCAN": 1.39}, "doubts_on_the_cross_section": "A point charge overstates the repulsion of so heavy or weakly screened a carrier.", "direct_multiphonon_cross_section_at_300_K_cm²": {"HSE06": 4.2e-24, "DD-r²SCAN": "under 1e-24", "HISS": "under 1e-24", "r²SCAN": 2.4e-24}, "in_HSE06": {"coupling_eV_per_u½Å": 0.014, "coupling_taken_at": "Te_O(+5)", "Sommerfeld_factor_at_300_K": 8.4e-10, "coefficient_at_300_K_cm³_per_s": 2.7e-17, "cross_section_cm²": {"150 K": "under 1e-24", "450 K": 8.3e-23}, "its_activation_energy_near_300_K_eV": 0.21}}, "agreement_between_methods": {"the_level_lies": {"in the gap's lower half": "HSE06, DD-r²SCAN, HISS and r²SCAN"}, "the_lower_barrier_on_the_curves_is": {"the hole's": "HSE06, DD-r²SCAN, HISS and r²SCAN"}, "the_electron's_capture_is": {"inverted": "HSE06, DD-r²SCAN, HISS and r²SCAN"}, "the_hole's_capture_is": {"inverted": "HSE06, DD-r²SCAN and HISS", "not inverted": "r²SCAN"}, "range_of_λ_among_the_hybrids_as_percent_of_its_mean": 9}, "atoms_in_HSE06": {"orbital_that_takes_the_carrier": "By Löwdin's projections at x = 0.5 and one k-point, which can make like atoms differ, it has 48% on Te1 (mostly p), 6% on Hf1 (mostly d), 6% on O2 (mostly p), 6% on O12 (mostly p), 6% on O1 (mostly p) and 5% on O9 (mostly p), and 2% on the half of the atoms that is furthest from the defect.", "bonds_and_near_distances_that_change_most_Å_from_+5_to_+4": ["Hf4–O2 2.563 → 2.218", "O2–Te1 2.041 → 2.270", "O13–Hf4 2.139 → 2.240", "Hf1–Te1 2.952 → 2.855", "Hf4–O14 2.189 → 2.268", "O8–Hf3 2.332 → 2.264"], "columns": "atom | place at x = 0, in Å from the defect's middle | move to x = 1, in Å | moments at x = 0 and 1, in μB | Bader charges likewise", "nearest_atoms": ["Hf1 | -2.05 0.22 2.35 | 0.06 0.00 -0.07 | 0.07 0.00 | 2.63 2.62", "Te1 | -0.26 0.06 0.01 | 0.00 0.01 0.00 | 0.46 0.00 | 1.76 1.25", "Hf2 | 2.24 0.27 -2.26 | -0.04 -0.02 0.00 | 0.01 0.00 | 2.69 2.69", "O1 | 0.46 1.78 -0.06 | 0.03 0.04 -0.01 | 0.06 0.00 | -1.26 -1.27", "O2 | 1.55 -0.55 0.73 | 0.19 0.04 0.18 | 0.08 0.00 | -1.30 -1.33", "O3 | 3.22 1.10 -0.77 | -0.02 -0.02 -0.01 | 0.00 0.00 | -1.34 -1.34", "O4 | 2.61 -1.62 -1.78 | -0.02 -0.01 0.00 | 0.00 0.00 | -1.32 -1.33", "O5 | -2.40 2.09 1.78 | 0.01 0.01 0.00 | 0.01 0.00 | -1.33 -1.33", "O6 | -2.98 -0.60 0.80 | -0.01 -0.01 -0.02 | 0.02 0.00 | -1.35 -1.35", "O7 | 0.74 1.57 -2.62 | -0.02 0.00 -0.02 | 0.00 0.00 | -1.38 -1.38", "O8 | -0.55 -1.14 2.60 | 0.03 0.00 0.09 | 0.03 0.00 | -1.39 -1.40", "O9 | -1.76 1.02 -1.00 | -0.01 0.00 0.01 | 0.06 0.00 | -1.31 -1.31", "O10 | -3.23 -1.28 3.29 | 0.02 0.01 -0.02 | 0.00 0.00 | -1.38 -1.39", "O11 | -2.74 1.03 4.20 | 0.03 -0.01 -0.01 | 0.01 0.00 | -1.38 -1.39", "O12 | 0.39 -0.99 -2.77 | 0.01 -0.03 -0.11 | 0.07 0.00 | -1.39 -1.41", "Hf3 | 0.64 0.06 4.20 | 0.00 -0.01 0.02 | 0.00 0.00 | 2.78 2.77", "Hf4 | 3.87 0.49 1.11 | -0.12 -0.05 0.00 | 0.00 0.00 | 2.81 2.81", "O13 | 5.43 1.58 0.14 | -0.02 -0.01 -0.01 | 0.00 0.00 | -1.39 -1.40", "O14 | 4.99 1.50 2.69 | -0.02 -0.01 0.01 | 0.00 0.00 | -1.39 -1.40"]}, "curves_in_HSE06": {"columns": "x | Q in u½Å | the cell's energy in eV above its own minimum, of Te_O(+5) | of Te_O(+4). Brackets mark a point that the curve leaves out, as one charge's electrons are changing their state there or before it, and a dash one that wasn't obtained.", "points": ["-1.63 | -5.48 | 2.644 | 5.447", "-1.26 | -4.25 | 1.440 | 3.780", "-0.88 | -2.97 | 0.637 | 2.474", "-0.47 | -1.58 | 0.164 | 1.448", "0.00 | 0.00 | 0.000 | 0.657", "0.25 | 0.84 | 0.041 | 0.371", "0.50 | 1.68 | 0.157 | 0.167", "0.75 | 2.52 | 0.343 | 0.043", "1.00 | 3.37 | 0.601 | 0.000", "1.45 | 4.90 | 1.276 | 0.165", "1.85 | 6.22 | 2.146 | 0.651", "2.19 | 7.36 | (3.168) | 1.459", "2.50 | 8.41 | – | 2.666"]}, "host_crystal": {"primitive_cell_Å": ["5.1136 0.0000 -0.0068", "0.0000 5.1816 0.0000", "-0.8647 0.0000 5.2237"], "supercell_matrix": [[-1, 2, -1], [1, 2, 1], [2, -1, -1]], "nearest_image_Å": 12.4, "means_over_directions_in_r²SCAN": {"optical_permittivity": 4.55, "static_permittivity": 17.6, "mean_longitudinal_optical_phonon_meV": 83}, "masses_of_one_band_and_valley_in_HSE06": {"electron": {"density_of_states": 1.6, "harmonic_mean": 1.3}, "hole": {"density_of_states": 3.1, "harmonic_mean": 2.7}}}, "notes_on_the_results": {"notes_with_values_in_HSE06_unless_they_name_another_method": ["In Te_O(+5), Te has left its site.", "Te_O(+5) is never the lowest charge (a negative U), by at least 0.14 eV: +6 and +4 are equal at 1.05 eV from the valence band's edge.", "This Te_O(+4) lies 0.24 eV above the lowest that was found at that charge, and so is metastable. The level between the two charges' lowest states is at 0.91 eV from the valence band's edge.", "In Te_O(+4), Te has left its site.", "In HSE06, DD-r²SCAN, HISS and r²SCAN the charge correction of Te_O(+5) is large or fits poorly, so the level is less sure.", "In HSE06, DD-r²SCAN, HISS and r²SCAN the charge correction of Te_O(+4) is large or fits poorly, so the level is less sure."]}, "run_times": ["HSE06 relaxation and search for lower electronic states in our DFT code, 4 runs (144 atoms): 31 to 37 s each on one H200.", "HSE06 in our DFT code: both charges' relaxations, the points of both curves, and the searches for lower electronic states (144 atoms): 232 s on one H200.", "HSE06 relaxation of the perfect supercell, and band edges in the primitive cell, in our DFT code (144 atoms): 19 s on one H200.", "HSE06 electron–phonon couplings with the band edges in our DFT code (144 atoms): 161 s on one H200.", "DD-r²SCAN in our DFT code: both charges' relaxations, the points of both curves, and the searches for lower electronic states (144 atoms): 270 s on one H200.", "DD-r²SCAN relaxation of the perfect supercell, and band edges in the primitive cell, in our DFT code (144 atoms): 17 s on one H200.", "HISS in our DFT code: both charges' relaxations, the points of both curves, and the searches for lower electronic states (144 atoms): 312 s on one H200.", "HISS relaxation of the perfect supercell, and band edges in the primitive cell, in our DFT code (144 atoms): 49 s on one H200.", "r²SCAN in our DFT code: both charges' relaxations, the points of both curves, and the searches for lower electronic states (144 atoms): 1,084 s on 32 vCPUs (AMD EPYC).", "r²SCAN relaxation of the perfect supercell, and band edges in the primitive cell, in our DFT code (144 atoms): 20 s on 32 vCPUs (AMD EPYC)."]}